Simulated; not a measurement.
{"formula": "CaSnTeO6", "space_group": "P312", "property": "spin–orbit splittings at the band edges", "method": {"name": "r²SCAN with spin–orbit coupling", "program": "dft", "known_error": "In our tests on 11 semiconductors with no atom heavier than tellurium, r²SCAN's split-off energies were typically 5% under the measured ones (in Carrier and Wei, arXiv:cond-mat/0403409), while its gaps are usually too narrow, and its spin splittings have had only one test against measurement (Sakano et al., arXiv:1205.3005)."}, "notes": ["The bands, and so the gap, were made self-consistent with spin–orbit coupling, with no atom moved.", "Coordinates of k are in the reciprocal axes of the conventional cell.", "The remaining notes are on the crystal's structure and ground state.", "The gap in r²SCAN is typically 20 to 30% too narrow, by our tests."], "values": {"r²SCAN_gap_without_the_coupling_eV": 3.45, "r²SCAN_gap_with_the_coupling_eV": 3.45, "valence_top_at": "near k = (0.67, −0.33, 0.25)", "conduction_bottom_at": "Γ", "valence_spin_splitting_meV": 6, "conduction_spin_splitting_meV": 0, "conduction_spin_splitting_coefficient_α_eV_Å": "under 0.05"}, "structure": {"cell": {"a": 5.282, "c": 5.007}, "sites": [["Ca", "1a", 0, 0, 0], ["Sn", "1d", "1/3", "2/3", 0.5], ["Te", "1f", "2/3", "1/3", 0.5], ["O", "6l", 0.3762, 0.0187, 0.7169]], "relaxed_in": "r²SCAN", "starting_structure": "a calculated one, made by putting other elements into a structure from the Materials Project or the Crystallography Open Database and relaxing it with the learned potential PET-OMat"}, "ground_state": {"method": "r²SCAN", "program": "dft", "energy_above_hull_meV_per_atom": 0, "magnetic_order": "none"}, "notes_on_the_results": {"notes": ["Without the coupling, neither edge is a threefold level that lies clear of the other bands, so no split-off energy is given.", "Spins at the valence edge: the band's two branches lie 5.6 meV apart. The edge is a valley away from the k-points at which time reversal makes them meet, so it has no linear coefficient.", "Spins at the conduction edge: the band's two branches lie within 1 meV of each other. Near Γ they have no splitting that is linear in k, or one with a coefficient under 0.05 eV Å."]}, "run_times": {"this_property": ["r²SCAN+SOC single point with band energies (9 atoms, 96 k-points, with a search for the band edges over many further k-points): 14 s on 16 vCPUs (AMD EPYC)."]}}